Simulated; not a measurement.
{"formula": "C8H21NO4S", "space_group": "P-1", "property": "orbital make-up of the electronic states", "method": {"name": "r²SCAN+rVV10, with Löwdin's projections of the states", "program": "our DFT code", "known_error": "In our tests on 61 crystals, our DFT code and VASP agreed within 0.05 eV on a centre and 1 point on a share nine times in ten, but another choice of orbitals often changes a share by 10 to 60% of itself, and typically moves a centre by 0.1 eV, or by 0.3 for an early metal's d and 0.7 for a metal's p."}, "notes": ["Our DFT code projects the states on free atoms' orbitals, made orthogonal by Löwdin's method, and our own script averages over energy, so counts and shares are approximate.", "A shell's centre is the mean energy of the middle 80% of its filled states, over all its element's atoms, and its marks are the means around their 10% and 90% points. Its count includes its share of the bonds, so a formally empty shell has one too.", "Energies are from the valence-band top, and states are counted down to −12 eV. A shell may have gaps between its marks, so its centre is a mean and needn't be a level. Weight in a distant band can pull a mark far out, and the centre too.", "The shares of the highest filled and the lowest empty state are means over any states that are degenerate with them. Those within 0.3 eV can differ, since a flatter band nearby can outweigh that state.", "The remaining notes are on the crystal's structure and ground state.", "In a crystal of molecules, the gap in r²SCAN+rVV10 was typically 35 to 45% narrower than by G₀W₀ in our tests."], "caution": "Some of these results are doubtful; see the notes after them.", "structure": {"cell": {"a": 8.027, "b": 8.258, "c": 9.656, "alpha": 64.49, "beta": 89.7, "gamma": 75.19}, "sites": [["C", "2i", 0.0545, 0.2801, 0.1983], ["C", "2i", 0.168, 0.2377, 0.8273], ["C", "2i", 0.1699, 0.0627, 0.8095], ["C", "2i", 0.208, 0.3359, 0.2383], ["C", "2i", 0.2446, 0.8881, 0.9612], ["C", "2i", 0.275, 0.0496, 0.681], ["C", "2i", 0.2998, 0.1993, 0.3997], ["C", "2i", 0.341, 0.3392, 0.1242], ["H", "2i", -0.0038, 0.3738, 0.0796], ["H", "2i", 0.0478, 0.7164, 0.7273], ["H", "2i", 0.0367, 0.068, 0.7789], ["H", "2i", 0.0725, 0.1671, 0.505], ["H", "2i", 0.0988, 0.1383, 0.2086], ["H", "2i", 0.0925, 0.244, 0.92], ["H", "2i", 0.1119, 0.366, 0.7224], ["H", "2i", 0.1547, 0.3249, 0.5205], ["H", "2i", 0.163, 0.4751, 0.2339], ["H", "2i", 0.1666, 0.8914, 0.0535], ["H", "2i", 0.2493, 0.7602, 0.9513], ["H", "2i", 0.3001, 0.2353, 0.8572], ["H", "2i", 0.2834, 0.4373, 0.0059], ["H", "2i", 0.2937, 0.9147, 0.6797], ["H", "2i", 0.3414, 0.0576, 0.4102], ["H", "2i", 0.3763, 0.88, 0.998], ["H", "2i", 0.3879, 0.2011, 0.1273], ["H", "2i", 0.4012, 0.0724, 0.6933], ["H", "2i", 0.4116, 0.2387, 0.425], ["H", "2i", 0.4522, 0.3786, 0.1512], ["H", "2i", 0.4649, 0.4516, 0.6479], ["O", "2i", 0.1611, 0.8468, 0.484], ["O", "2i", 0.1752, 0.5664, 0.4543], ["O", "2i", 0.3777, 0.5649, 0.6451], ["O", "2i", 0.4011, 0.724, 0.3687], ["N", "2i", 0.187, 0.1939, 0.5242], ["S", "2i", 0.2722, 0.6812, 0.4778]], "relaxed_in": "r²SCAN+rVV10", "starting_structure": "a measured one from the Crystallography Open Database"}, "values": {"filled_shells": {"C 2p": {"electrons_per_atom": 3.2, "centre_eV": -3.51, "lower_mark_eV": -7.7, "upper_mark_eV": -1.4}, "H 1s": {"electrons_per_atom": 0.7, "centre_eV": -4.68, "lower_mark_eV": -10.8, "upper_mark_eV": -1.4}, "O 2p": {"electrons_per_atom": 4.9, "centre_eV": -2.71, "lower_mark_eV": -6.9, "upper_mark_eV": -0.3}, "N 2p": {"electrons_per_atom": 3.8, "centre_eV": -6.79, "lower_mark_eV": -10.9, "upper_mark_eV": -2.9}, "S 3p": {"electrons_per_atom": 1.3, "centre_eV": -5.95, "lower_mark_eV": -8.7, "upper_mark_eV": -3.3}}, "shares_within_0.3_eV_of_the_valence_band_top_percent": {"O 2p": 95, "C 2p": 2, "H 1s": 1, "N 2p": 1, "the rest": 1}, "shares_within_0.3_eV_of_the_conduction_band_bottom_percent": {"H 1s": 40, "C 2p": 11, "O 2p": 3, "N 2p": 1, "the rest": 45}, "shares_of_the_highest_filled_state_percent": {"O 2p": 93, "C 2p": 4, "H 1s": 2, "N 2p": 1, "the rest": 1}, "shares_of_the_lowest_empty_state_percent": {"H 1s": 40, "C 2p": 10, "O 2p": 2, "N 2p": 1, "the rest": 46}}, "ground_state": {"method": "r²SCAN+rVV10", "program": "our DFT code", "energy_above_hull_meV_per_atom": 80, "magnetic_order": "none"}, "notes_on_the_results": {"notes": ["What a shell has below the lowest energy that is counted, as in the 2s bands of N, O and F, is left out, so its count can be short. That limit may run through a band here, so the marks and centres of H 1s and N 2p may depend on it.", "The rest of the states lies in shells that aren't named, such as most elements' outer s, or in no orbital, as between the atoms. At the conduction-band bottom it is so large that the named shells are a poor description.", "The remaining notes are on the crystal's structure and ground state.", "Its volume ends 6% smaller than in the measured structure from which it began. The calculation leaves out thermal and zero-point expansion."]}, "run_times": {"this_property": ["Our DFT code, r²SCAN+rVV10 single point with density of states (70 atoms, 48 k-points, 448-point k-mesh for the density of states): 2.5 min on 16 vCPUs (AMD EPYC)."]}}